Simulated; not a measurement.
{"formula": "CsSc2Cl7", "space_group": "P2_1/m", "property": "electric field gradients and quadrupole couplings", "method": {"name": "r²SCAN+rVV10", "program": "dft", "known_error": "In our tests on 74 crystals, 83 quadrupole couplings of various elements lay typically 10% from the measured ones, and within 25% four times in five, though small ones can be far off."}, "notes": ["The gradients are for atoms at rest. Vzz is the tensor's principal value of largest size. A coupling is the size of eQVzz/h, for the isotope's tabulated quadrupole moment Q (Stone, IAEA, INDC(NDS)-0833, 2021). A site's number counts its element's sites in the structure's order.", "The remaining notes are on the crystal's structure and ground state.", "The gap of a halide in r²SCAN+rVV10 is typically 25 to 35% too narrow, by our tests."], "values": {"sites": {"Cs": {"Vzz_1e21_V_per_m2": -2.01, "asymmetry": 0.41, "isotope": "133Cs", "quadrupole_coupling_size_MHz": 0.167, "highest_NQR_line_MHz": 0.035}, "Sc": {"Vzz_1e21_V_per_m2": -2.6, "asymmetry": 0.38, "isotope": "45Sc", "quadrupole_coupling_size_MHz": 13.8, "highest_NQR_line_MHz": 2.92}, "Cl1": {"Vzz_1e21_V_per_m2": -5.4, "asymmetry": 0.14, "Vzz_axis": "at 86° to its shortest bond (to Sc)", "isotope": "35Cl", "quadrupole_coupling_size_MHz": 10.7, "highest_NQR_line_MHz": 5.35}, "Cl2": {"Vzz_1e21_V_per_m2": -5.87, "asymmetry": 0.43, "Vzz_axis": "at 90° to its shortest bond (to Sc)", "isotope": "35Cl", "quadrupole_coupling_size_MHz": 11.6, "highest_NQR_line_MHz": 5.98}, "Cl3": {"Vzz_1e21_V_per_m2": -5.95, "asymmetry": 0.26, "Vzz_axis": "at 87° to its shortest bond (to Sc)", "isotope": "35Cl", "quadrupole_coupling_size_MHz": 11.8, "highest_NQR_line_MHz": 5.95}, "Cl4": {"Vzz_1e21_V_per_m2": 3.67, "asymmetry": 0.5, "Vzz_axis": "towards a neighbouring Sc", "isotope": "35Cl", "quadrupole_coupling_size_MHz": 7.25, "highest_NQR_line_MHz": 3.77}, "Cl5": {"Vzz_1e21_V_per_m2": -6.41, "asymmetry": 0.22, "Vzz_axis": "at 86° to its shortest bond (to Sc)", "isotope": "35Cl", "quadrupole_coupling_size_MHz": 12.7, "highest_NQR_line_MHz": 6.38}}}, "structure": {"cell": {"a": 6.296, "b": 11.974, "c": 7.33, "beta": 90.26}, "sites": [["Cs", "2e", 0.0536, 0.25, 0.3614], ["Sc", "4f", 0.4054, 0.1095, 0.8499], ["Cl", "2e", 0.1023, 0.25, 0.8633], ["Cl", "2e", 0.555, 0.25, 0.085], ["Cl", "2e", 0.5621, 0.25, 0.6304], ["Cl", "4f", 0.2436, 0.0035, 0.6208], ["Cl", "4f", 0.262, 0.499, 0.1135]], "relaxed_in": "r²SCAN+rVV10", "starting_structure": "a calculated one from the Open Quantum Materials Database"}, "ground_state": {"method": "r²SCAN+rVV10", "program": "dft", "energy_above_hull_meV_per_atom": 19, "magnetic_order": "none"}, "notes_on_the_results": {"notes": ["By Löwdin's projections, Cl2's p orbital along the axis of Vzz holds 1.88 electrons, and the two across it 1.80 each on average; Cl3's p orbital along the axis of Vzz holds 1.87 electrons, and the two across it 1.78 each on average; Cl5's p orbital along the axis of Vzz holds 1.88 electrons, and the two across it 1.78 each on average. These counts move charge from anions to cations, so they compare only between sites with like neighbours, and to about 0.03 electron. In our tests an imbalance of under 0.2 electron followed the gradient poorly."]}, "run_times": {"this_property": ["r²SCAN+rVV10 single point with electric field gradients (20 atoms, 72 k-points): 16 s on 16 vCPUs (Intel Xeon).", "r²SCAN+rVV10 single point (20 atoms, 72 k-points): 40 s on 16 vCPUs (Intel Xeon).", "Together these used 15 vCPU-minutes."]}}